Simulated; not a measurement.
{"formula": "ZnMn2CrO6", "space_group": "P1", "property": "band gap", "method": {"name": "HSE06, without phonons or spin–orbit coupling", "program": "dft", "known_error": "In our tests on 44 magnetic insulators of 3d metals, HSE06 missed the measured gap, mostly an edge of absorption, by 0.7 eV on average, and was usually too wide."}, "notes": ["The least direct gap is taken within one spin.", "HSE06's band edges were sought on its k-mesh, at points where the ground state's bands lie at or near their edges, and where its own levels pointed to a narrower gap. So a place that symmetry doesn't fix is usually taken from those bands, and is only rough.", "HSE06 can hold up moments and open a false gap in a compound that is really a metal, as many with one d electron or a mixed valence are.", "Coordinates of k are in the reciprocal axes of the conventional cell.", "The remaining notes are on the crystal's structure and ground state.", "r²SCAN+U can choose the wrong magnetic order, or give one to a crystal that really has none."], "caution": "The crystal's structure or ground state is in some doubt; see the notes after the results.", "values": {"band_gap_eV": 1.02, "gap_type": "indirect", "valence_top_at": "zone-boundary point k = (0, 0, 0.5)", "conduction_bottom_at": "zone-boundary point k = (0, 0.5, 0)", "least_direct_gap_eV": 1.21, "least_direct_gap_at": "near k = (0.04, 0.32, 0.05)", "sizes_of_the_largest_moments_within_atomic_spheres_μB": {"Mn": 3.37, "Cr": 2.41}}, "structure": {"cell": {"a": 4.938, "b": 5.021, "c": 5.299, "alpha": 63.14, "beta": 89.59, "gamma": 61.29}, "sites": [["Zn", "1a", 0, 0, 0], ["Mn", "1a", 0.2656, 0.4667, 0.8317], ["Mn", "1a", 0.7793, 0.4397, 0.3688], ["Cr", "1a", 0.4679, 0.0592, 0.4328], ["O", "1a", 0.062, 0.2755, 0.1439], ["O", "1a", 0.1706, 0.2665, 0.6335], ["O", "1a", 0.4078, 0.5266, 0.152], ["O", "1a", 0.548, 0.5804, 0.6264], ["O", "1a", 0.6747, 0.9125, 0.162], ["O", "1a", 0.8592, 0.9733, 0.6275]], "relaxed_in": "r²SCAN+U (U = 1.7 eV on Mn and 1 eV on Cr)", "starting_structure": "a calculated one from the Alexandria database"}, "ground_state": {"method": "r²SCAN+U", "program": "dft", "energy_above_hull_meV_per_atom": 57, "band_gap_eV": 0.0, "magnetic_order": "ferromagnetic", "kind_of_order_is_decided_in_this_method": false}, "notes_on_the_results": {"notes": ["Both edges belong to the majority spin.", "The structure was relaxed as a metal's, since r²SCAN+U leaves it no gap.", "The remaining notes are on the crystal's structure and ground state.", "The gap depends on the magnetic order: on the k-points of the final runs in r²SCAN+U, an order with opposed spins at +13.1 meV per Mn or Cr atom has a gap of about 0.7 eV, where the given order has none.", "The crystal comes out as a metal with its U, which suits insulators: a U favours moments, and an order of charges or orbitals that would open a gap can be missed."]}, "run_times": {"this_property": ["HSE06 single point with band energies, 3 runs (10 atoms, 180 k-points, spin-polarised): from 70 s (bands at 9 k-points) to 95 s (bands at 15 k-points) on 16 vCPUs (AMD EPYC), summing to 4.2 min."]}}